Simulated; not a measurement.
{"film": "amorphous In–Zn oxide (In:Zn = 2:1)", "defect": "an oxygen vacancy", "series": "Oxygen vacancies in amorphous In–Zn oxide (In:Zn = 2:1), from site to site", "method": "Plane-wave PAW DFT in our DFT code, at the one k-point (¼, ¼, ¼) and at the film's own fixed lattice. r²SCAN found the structures, with the middle of a smooth cutoff at 330 eV in the searches and then at 540 eV. HSE06, DD-PBE0 and HISS are single points at those structures, at 510 eV. DD-PBE0 has 1/ε∞ = 0.246 of exact exchange, by the film's calculated ε∞, and HISS is a double range-separated hybrid. An even number of electrons was relaxed without spin, and then tested for a lower magnetic state in r²SCAN, but in the hybrids only at saddles with a narrow gap. \"HSE06, relaxed\" is no single point, but has each structure converged again in HSE06. At each charge DFT relaxed starting structures about the site, and for a full shell that stayed there a learned potential proposed more. The lowest form at the site was taken, which needn't be the lowest in the cell. Where hops were searched, it then settled, step by step, into any lower minimum that it reaches with its electrons kept, either over less than 0.2 eV or, if that minimum is no hop away, by a way no higher than its lowest hop. Values are for the settled form unless they say otherwise. A vacancy lies at that O site of the perfect film which is left over when all O are matched to those by the least movement, so it can move while trapped electrons stay on some of the same metals. An ionised one often settles at another site, and its main level then includes that move. Annealing, which wasn't done, would let an ionised one find lower sites and the glass close up further about it, and so raise its levels. A formation energy has the Fermi level at the conduction edge, counts O from ½O₂ and H from ½H₂ at rest, and has Kumagai and Oba's correction for a charge's images. A level (q/q′) is the Fermi level at which those charges tie. Levels are counted from the same method's conduction edge in the perfect cell, with its atoms at rest, so a negative one is in the gap and a positive one in the band. That edge is at Γ, from a 2×2×2 mesh. Electrons that spread over more than a quarter of the atoms are the band's, and give no value. Atoms' shares and charges, lengths and harmonic wavenumbers are r²SCAN's. A free energy adds the ideal gas and three modes for each atom that comes or goes, and no other change in the film's vibrations or edges. To see whether the glass itself had relaxed, each full shell's form was undone, with any missing O put back in the best of up to 25 holes. A form one hop away wasn't, and may include such a gain. It's the end of one of the lowest few hops, and others may end lower. In, Ga and Zn count as bonded to O within 2.65, 2.35 and 2.5 Å, and to H within 2.45, 2.2 and 2.25. A bond to O is broken or made if it passes that by 0.15 Å on both sides. Coordinates are in Å from the O, the vacant site, the H or the middle of two H.", "film's_making": "The film is modelled by 8 cubic, periodic and stoichiometric cells of 168 atoms, with no surface and no hydrogen of their own. A learned potential cooled each from a melt, at 30 K/ps from 1,900 to 700 K, at no pressure. Most compositions were cooled more slowly, but those like this one then tend to crystallise. r²SCAN relaxed the cells to zero pressure, though a cube keeps a shear stress of about 1 GPa, and aged them: it put a vacancy (neutral, and +2) or a proton at each O, or a hydride beside each metal atom, relaxed, undid that and relaxed again, and kept any form that was over 0.04 eV lower with no O–O or metal–metal bond. A wider search can still find lower ones. A sputtered or ALD film isn't made so, and its structure may differ.", "known_errors": "At 34 sites r²SCAN's search was repeated with twice the effort and another seed. Of their 60 forms, 49 kept their energy within 0.05 eV. Seven came out lower, by up to 0.4 eV (about 30% of r²SCAN's gap), and four higher, by up to 0.75. Forms in five compositions were relaxed again in cells eight times as large, in r²SCAN at the lower cutoff and with no new search. Some bare vacancies then gave their electrons to the band, and fell by 0.4 to 1.5 eV (30% of r²SCAN's gap or more), so the small cell can hold forms that a film wouldn't. They were all three neutral ones whose filled level lay within 0.3 eV of the conduction edge, three of 13 from there to 0.7, and seven of nine at +1 within 0.6, but none of 13 deeper forms. With electrons kept at the defect, 39 levels moved by 0.05 eV (root mean square; 4% of that gap), and 81 formation energies by 0.06, but 20 others, in which more than five atoms move over 0.5 Å, by 0.18 (15%). At the same structures, 16 r²SCAN levels differed in VASP by 0.04 eV, and 40 formation energies by 0.07 (root mean squares; 3 and 5% of the gap). From each method's conduction edge, 29 levels lay on average 0.57 eV higher in r²SCAN than in the RPA with G₀W₀'s edge, and 0.40 higher in HSE06 (19 and 14% of G₀W₀'s gap). DD-PBE0's and HISS's differed from the RPA's by 2 and 5% of it (root mean squares), though their gaps are 17% wider. Where the ionised vacancy barely stays at its site, how far it settles depends on the search. ", "lab_check": "We found no measured thermodynamic level or formation energy of this defect in an amorphous film, so those and their trends with composition are unchecked. In crystalline ZnO, each method makes the vacancy deep, with no stable +1 charge, as is observed. Its filled level's depth there was 32% (1.0 eV) less than its absorption peak's energy in HSE06, which misses our bar of 0.8 eV, and 9 to 11% less in DD-PBE0 and HISS. With no bar set, 53 neutral vacancies' filled levels in amorphous InGaZnO₄ were compared with the mean optical depths of states in two sorts of transistor, which were put down to vacancies only by comparison with DFT. On average HSE06's were 17 and 31% too shallow, DD-PBE0's 36 and 13% too deep, and HISS's within 15%. HSE06's gap of amorphous InGaZnO₄ is 21% under measured ones, and DD-PBE0's and HISS's are 8 to 9% over.", "cell": {"atoms": "In48 Zn24 O96", "side_Å": 13.02, "film's_density_g/cm³": 6.48}, "site": "cell 4, site 144 (In3Zn), an O that was chosen at random, apart from its cell's others", "that_O_in_the_perfect_film": {"its_metals_(and_how_many_O_each_has)": "Zn at 1.98 Å (4 O), In at 2.12 Å (6 O), In at 2.12 Å (5 O), In at 2.59 Å (6 O)", "Bader_charge_e": -1.29, "electron's_potential_energy_over_the_mean_at_O_eV": 0.22, "atoms_within_3.5_Å_xyz": "O 0.00 0.00 0.00; Zn -1.16 1.58 0.28; In 0.72 -0.01 -1.99; In 1.37 0.03 1.62; In -0.60 -2.51 0.14; O 0.35 -1.95 1.89; O 0.81 -2.19 -1.62; O -0.39 1.96 2.13; O -2.85 0.79 -0.23; O 2.70 0.60 -1.41; O 0.13 2.05 -2.53; O -1.11 -0.58 -3.02; O 2.87 -1.48 0.94; O -0.56 3.41 -0.17; O 2.58 1.80 1.48"}, "cell's_gap_eV": {"r²SCAN": 0.88, "HSE06": 1.9, "DD-PBE0": 2.55, "HISS": 2.79, "HSE06, relaxed": 1.97}, "calculated_static_permittivity_in_the_correction": 14.2, "charges": [{"charge": "+2", "starting_structures": "24, of which 4 went to another place or bonding", "has_settled_at_another_O_site": {"its_metals_(and_how_many_O_each_has)": "Zn at 1.95 Å (5 O), Zn at 1.97 Å (4 O), Zn at 2.03 Å (4 O), In at 2.18 Å (5 O)", "Bader_charge_e": -1.27, "electron's_potential_energy_over_the_mean_at_O_eV": -0.22}, "from_the_chosen_site_Å": 5.63, "film's_change": {"furthest_move": "O by 1.90 Å", "move_over_0.5_Å": "9 O, 1 Zn and 1 In", "bonds_broken": "5 In–O and 4 Zn–O", "bonds_made": "6 In–O and 3 Zn–O"}, "atoms_within_3.5_Å_xyz": "O 1.63 -0.29 0.22; Zn 0.78 -0.39 -1.58; Zn 1.13 1.53 0.83; Zn -1.75 -1.04 -0.93; O -2.39 0.65 -0.01; O -0.34 -2.12 -1.58; O 0.14 2.68 -0.39; In 1.08 -1.78 1.75; O -0.33 0.91 -2.57; O -0.92 -1.28 2.44; In -1.62 2.27 -1.47; O 0.08 2.31 2.43", "formation_energy_eV": {"r²SCAN": 1.51, "HSE06": 1.78, "DD-PBE0": 2.36, "HISS": 2.87, "HSE06, relaxed": 1.86}, "of_which_the_images'_correction_in_r²SCAN_eV": 0.34, "a_lower_form_one_hop_away": {"hop": "the vacancy moves", "barrier_in_r²SCAN_eV": 0.75, "formation_energy_eV": {"r²SCAN": 1.2, "HSE06": 1.22, "DD-PBE0": 1.8, "HISS": 1.95, "HSE06, relaxed": 1.34}}, "formation_energy_at_the_chosen_site,_before_it_settles_eV": {"r²SCAN": 2.45, "HSE06": 2.7, "DD-PBE0": 3.27, "HISS": 3.73, "HSE06, relaxed": 2.76}}, {"charge": "+1", "starting_structures": "3, of which 2 gave electrons to the conduction band", "trapped_electrons": {"of_the_highest_filled_level": "In with 4 O has 22% (and gains 0.43 e), In with 5 O has 6% (and gains 0.19 e)", "closest_of_those_metals": "In–In at 3.06 Å, against 3.66 in the perfect film"}, "film's_change": {"furthest_move": "In by 1.93 Å", "move_over_0.5_Å": "3 In, 7 O and 4 Zn", "bonds_broken": "5 In–O and 5 Zn–O", "bonds_made": "5 In–O and 4 Zn–O"}, "trapped_electrons'_Kohn–Sham_level_eV": {"r²SCAN": -0.35, "HSE06": -0.83, "DD-PBE0": -1.44, "HISS": -1.34, "HSE06, relaxed": -0.95}, "formation_energy_eV": {"r²SCAN": 4.62, "HSE06": 4.68, "DD-PBE0": 4.98, "HISS": 5.54, "HSE06, relaxed": 4.73}, "of_which_the_images'_correction_in_r²SCAN_eV": 0.13}, {"charge": "0", "starting_structures": "69, of which 54 gave electrons to the conduction band and 3 went to another place or bonding", "trapped_electrons": {"of_the_highest_filled_level": "In with 4 O has 19% (and gains 0.71 e), Zn with 3 O has 9% (and gains 0.17 e), In with 5 O has 7% (and gains 0.28 e)", "closest_of_those_metals": "In–In at 2.86 Å, against 3.66 in the perfect film"}, "film's_change": {"furthest_move": "In by 1.92 Å", "move_over_0.5_Å": "4 In, 11 O and 4 Zn", "bonds_broken": "6 In–O and 5 Zn–O", "bonds_made": "4 In–O and 4 Zn–O"}, "atoms_within_3.5_Å_xyz": "In 1.47 -0.11 0.74; Zn -0.99 1.51 0.26; In 0.56 -0.02 -1.97; O -2.38 0.19 0.03; O 0.26 -1.78 1.70; O 0.68 -2.07 -1.40; O -0.71 1.70 2.20; In -0.76 -2.82 0.11; O 2.74 0.51 -1.35; O 0.10 2.01 -2.45; O -1.29 -0.70 -2.90; O 2.98 -1.58 0.86; O -1.04 3.30 -0.39; O 2.76 1.51 1.52", "trapped_electrons'_Kohn–Sham_level_eV": {"r²SCAN": -0.31, "HSE06": -0.83, "DD-PBE0": -1.44, "HISS": -1.29, "HSE06, relaxed": -0.96}, "formation_energy_eV": {"r²SCAN": 4.5, "HSE06": 4.29, "DD-PBE0": 4.3, "HISS": 4.78, "HSE06, relaxed": 4.27}}], "level_(+2/0)_from_the_conduction_edge_eV": {"r²SCAN": 1.5, "HSE06": 1.25, "DD-PBE0": 0.97, "HISS": 0.95, "HSE06, relaxed": 1.21}, "that_level_with_the_lower_forms_one_hop_away_eV": {"r²SCAN": 1.65, "HSE06": 1.53, "DD-PBE0": 1.25, "HISS": 1.41, "HSE06, relaxed": 1.47}, "stable_charge_at_the_conduction_edge,_before_any_hop": {"r²SCAN": "+2", "HSE06": "+2", "DD-PBE0": "+2", "HISS": "+2", "HSE06, relaxed": "+2"}, "those_methods_agree_on_it": true, "levels_with_every_charge_at_the_chosen_site_eV": {"(+2/0)": {"r²SCAN": 1.03, "HSE06": 0.8, "DD-PBE0": 0.51, "HISS": 0.52, "HSE06, relaxed": 0.76}, "(+2/+1)": {"r²SCAN": 2.17, "HSE06": 1.99, "DD-PBE0": 1.71, "HISS": 1.81, "HSE06, relaxed": 1.97}, "(+1/0)": {"r²SCAN": -0.12, "HSE06": -0.4, "DD-PBE0": -0.68, "HISS": -0.77, "HSE06, relaxed": -0.46}}, "correlation_energy_U_there,_the_second_electron's_level_less_the_first's_eV": {"r²SCAN": -2.29, "HSE06": -2.38, "DD-PBE0": -2.39, "HISS": -2.58, "HSE06, relaxed": -2.42}, "repeats": [{"method": "r²SCAN in VASP 6.6.1, with its usual PAW potentials (In_d, Ga_d, Zn, O and H), at 600 eV and at the same k-point and structures. Where a filled level lies within 0.5 eV of the conduction edge, the lower of a singlet and a triplet is taken. A charged cell's PBEsol start warns of BRMIX, as it begins from neutral atoms. The gases, the alignment, the gap and the edge are VASP's own, the last two from a run at Γ alone.", "cell's_gap_eV": 0.86, "formation_energy_by_charge_eV": {"+2": 1.54, "0": 4.57}, "level_(+2/0)_from_the_conduction_edge_eV": 1.51}], "notes": ["At charge +2, it settled further once its search was pooled with another in this cell.", "At charge +1, in r²SCAN, the highest filled level lies over the conduction edge or within 0.6 eV of it, so in a larger cell the band may take its electrons.", "At charge +1, the program warns of unconfirmed_state in relaxed HSE06.", "At charge 0, the first starts gave no form, so further ones moved metals or an O by 1 to 3 Å, and how fast this one arises is unknown.", "At charge 0, a start in which the vacancy went to another site lay 1.2 eV lower in the search.", "At charge 0, the film doesn't go back once the defect is undone, but in r²SCAN stays 0.63 eV over where it began."], "note_on_the_runs": "A run of rough relaxations has up to four, with the time of all and the steps of the longest.", "run_times": ["rough r²SCAN relaxations of a search, in our DFT code, 51 runs (167 to 168 atoms): 55 to 2,098 s each on 4 vCPUs (AMD EPYC, AMD EPYC 9755, Intel Xeon).", "relaxations with a learned potential, and not DFT, 2 runs (167 atoms): 8 s each on one shared H100.", "rough r²SCAN relaxations of a search, in our DFT code, 21 runs (167 to 168 atoms): 61 to 658 s each on 8 vCPUs (AMD EPYC, Intel Xeon).", "r²SCAN relaxation and single point, in our DFT code, 7 runs (167 to 168 atoms): 150 to 772 s each on 8 vCPUs (AMD EPYC, AMD EPYC 9755, Intel Xeon).", "single points in HSE06, DD-PBE0, HISS, with the search for lower states, in our DFT code, 3 runs (167 atoms): 41 to 143 s each on one H100.", "HSE06 relaxation and single point, in our DFT code, 3 runs (167 atoms): 23 to 77 s each on one H100.", "single points in HSE06, DD-PBE0, HISS, with the search for lower states, in our DFT code, 2 runs (167 to 168 atoms): 36 to 42 s each on one H200.", "HSE06 relaxation and single point, in our DFT code, 2 runs (167 to 168 atoms): 21 to 23 s each on one H200.", "the molecule O₂ in each method, in our DFT code (2 atoms): 246 s on 8 vCPUs (AMD EPYC).", "r²SCAN force constants by finite differences, in our DFT code (168 atoms): 212 s on 8 vCPUs (AMD EPYC).", "single points in r²SCAN, HSE06, DD-PBE0, HISS, with the search for lower states, in our DFT code (168 atoms): 123 s on one H200.", "single points in HSE06, with the search for lower states, in our DFT code (168 atoms): 38 s on one H200."]}